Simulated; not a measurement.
{"series": "Dopants on 12.5% of the Zn sites of MgZnO₂ (2.6×10²¹ cm⁻³)", "what_changes": "the dopant", "about": "These values are gathered from the members' own records, and the series may have further members that aren't given here. A pair of members is compared in the methods that have both. The methods disagree on it if two put it in opposite orders, each by more than any stated margin, and it's otherwise too close to tell if one is within that margin. Signs are counted likewise. A percentage is null where the mean size is within the margin. Agreement between methods doesn't show that they're right.", "quantities": [{"quantity": "free electrons for each dopant, with holes negative", "methods_and_checks": ["Plane-wave PAW calculations in VASP 6.6.1 (our patched build) of ordered supercells with the undoped lattice, on r²SCAN's structures (with rVV10 in a layered host), with no spin–orbit coupling. Our own script unfolds their bands onto the host's."], "members": [{"member": "Al", "HSE06": 1.0, "r²SCAN": 1.0, "TASK": 1.0, "LAK": 1.0}, {"member": "Si", "note": "Here the host is distorted throughout the cell, which changes its bands too. In HSE06, r²SCAN, TASK and LAK a band edge isn't well defined.", "HSE06": 0.0, "r²SCAN": 0.0, "TASK": 0.0, "LAK": 0.0}, {"member": "Ga", "HSE06": 1.0, "r²SCAN": 1.0, "TASK": 1.0, "LAK": 1.0}, {"member": "Ge", "note": "Here the host is distorted throughout the cell, which changes its bands too. Another site or form lies close, and the other methods might prefer it. In HSE06, r²SCAN, TASK and LAK a band edge isn't well defined.", "HSE06": 0.0, "r²SCAN": 0.0, "TASK": 0.0, "LAK": 0.0}, {"member": "Zr", "note": "Here the host is distorted throughout the cell, which changes its bands too. In HSE06, r²SCAN, TASK and LAK a band edge isn't well defined.", "HSE06": 0.0, "r²SCAN": 0.0, "TASK": 0.0, "LAK": 0.0}, {"member": "Nb", "note": "Here the host is distorted throughout the cell, which changes its bands too. Another site or form lies close, and the other methods might prefer it. In HSE06, r²SCAN, TASK and LAK it has a moment. In HSE06, r²SCAN, TASK and LAK a band edge isn't well defined.", "HSE06": 0.0, "r²SCAN": 0.0, "TASK": 0.0, "LAK": 0.0}, {"member": "Mo", "note": "Here the host is distorted throughout the cell, which changes its bands too. Another site or form lies close, and the other methods might prefer it. In HSE06, r²SCAN, TASK and LAK it has a moment. In HSE06, r²SCAN, TASK and LAK a band edge isn't well defined.", "HSE06": 0.0, "r²SCAN": 0.0, "TASK": 0.0, "LAK": 0.0}, {"member": "In", "note": "In HSE06, r²SCAN, TASK and LAK its effect on the Fermi level is uncertain. In TASK it mixes so much with the band that its mass is rough.", "HSE06": 1.0, "r²SCAN": 1.0, "TASK": 1.0, "LAK": 1.0}, {"member": "Sn", "note": "Here the host is distorted throughout the cell, which changes its bands too. In HSE06, r²SCAN, TASK and LAK a band edge isn't well defined.", "HSE06": 0.0, "r²SCAN": 0.0, "TASK": 0.0, "LAK": 0.0}, {"member": "Sb", "note": "Here the host is distorted throughout the cell, which changes its bands too. Another site or form lies close, and the other methods might prefer it. In HSE06, r²SCAN, TASK and LAK it has a moment. In HSE06, r²SCAN, TASK and LAK a band edge isn't well defined.", "HSE06": 0.0, "r²SCAN": 0.0, "TASK": 0.0, "LAK": 0.0}, {"member": "Ce", "note": "In HSE06, r²SCAN, TASK and LAK it has a moment. In r²SCAN its own states pin the Fermi level, so its carriers are a rough estimate, which is very sensitive to its bonds and the k-mesh. In TASK its carriers are neither clearly free nor clearly bound. In TASK a band edge isn't well defined. In LAK it mixes so much with the band that its mass is rough.", "HSE06": 1.0, "r²SCAN": 0.75, "LAK": 1.0}, {"member": "Hf", "note": "Here the host is distorted throughout the cell, which changes its bands too. In HSE06, r²SCAN, TASK and LAK a band edge isn't well defined.", "HSE06": 0.0, "r²SCAN": 0.0, "TASK": 0.0, "LAK": 0.0}, {"member": "W", "note": "Here the host is distorted throughout the cell, which changes its bands too. Another site or form lies close, and the other methods might prefer it. In HSE06, r²SCAN, TASK and LAK it has a moment. In HSE06, r²SCAN, TASK and LAK a band edge isn't well defined.", "HSE06": 0.0, "r²SCAN": 0.0, "TASK": 0.0, "LAK": 0.0}], "agreement": {"margin": 0.15, "all methods": {"on_each_member's_sign": {"agree": 4, "disagree": 0, "too_close_to_tell": 9}, "on_each_pair's_order": {"agree": 36, "disagree": 0, "too_close_to_tell": 42}}, "r²SCAN against HSE06": {"on_each_member's_sign": {"agree": 4, "disagree": 0, "too_close_to_tell": 9}, "on_each_pair's_order": {"agree": 36, "disagree": 0, "too_close_to_tell": 42}, "mean_difference": -0.0192, "mean_absolute_difference_as_percent_of_the_mean_size": 6.2, "mean_absolute_difference_in_changes_between_members_as_percent_of_their_mean_size": 8.3}, "LAK against HSE06": {"on_each_member's_sign": {"agree": 4, "disagree": 0, "too_close_to_tell": 9}, "on_each_pair's_order": {"agree": 36, "disagree": 0, "too_close_to_tell": 42}, "mean_difference": 0.0, "mean_absolute_difference_as_percent_of_the_mean_size": 0.0, "mean_absolute_difference_in_changes_between_members_as_percent_of_their_mean_size": 0.0}, "TASK against HSE06": {"on_each_member's_sign": {"agree": 3, "disagree": 0, "too_close_to_tell": 9}, "on_each_pair's_order": {"agree": 27, "disagree": 0, "too_close_to_tell": 39}, "mean_difference": 0.0, "mean_absolute_difference_as_percent_of_the_mean_size": 0.0, "mean_absolute_difference_in_changes_between_members_as_percent_of_their_mean_size": 0.0}}}, {"quantity": "the change in the gap between the host's band edges, at the undoped lattice, in eV", "methods_and_checks": ["Plane-wave PAW calculations in VASP 6.6.1 (our patched build) of ordered supercells with the undoped lattice, on r²SCAN's structures (with rVV10 in a layered host), with no spin–orbit coupling. Our own script unfolds their bands onto the host's. None of these functionals has the carriers' dynamical screening, which narrows a real doped crystal's gap, and only the hybrid has part of their exchange. The gap's narrowing by carriers missed our check: for Si in β-Ga₂O₃ and Zn in GaAs, HSE06 gave only about 12% of that inferred from measurements, and the meta-GGAs about 5%. For 11 isovalent dopants in tetrahedral hosts and In₂O₃, HSE06's change of gap, with the lattice free, always had the measured sign, and a median error of 0.02 eV, or 18% (15 to 34% in the meta-GGAs). It missed our check on the differences between one host's dopants. The array's shape matters. For 147 dopants in two shapes of cell, scaled to one concentration, r²SCAN's change of gap differed by a median of 0.012 eV (28% of it), and for one in ten by over 0.04 eV, or more than its own size. The edges are the host's own, at Γ and at Γ, and each is the mean of any states that the dopant splits, at one k-point of the cell. Its own states, a split-off one or another valley may lie further into the gap."], "members": [{"member": "Al", "HSE06": -0.234, "r²SCAN": -0.002, "TASK": -0.101, "LAK": 0.017}, {"member": "Si", "note": "Here the host is distorted throughout the cell, which changes its bands too. In HSE06, r²SCAN, TASK and LAK a band edge isn't well defined."}, {"member": "Ga", "HSE06": -0.334, "r²SCAN": -0.098, "TASK": -0.221, "LAK": -0.079}, {"member": "Ge", "note": "Here the host is distorted throughout the cell, which changes its bands too. Another site or form lies close, and the other methods might prefer it. In HSE06, r²SCAN, TASK and LAK a band edge isn't well defined."}, {"member": "Zr", "note": "Here the host is distorted throughout the cell, which changes its bands too. In HSE06, r²SCAN, TASK and LAK a band edge isn't well defined."}, {"member": "Nb", "note": "Here the host is distorted throughout the cell, which changes its bands too. Another site or form lies close, and the other methods might prefer it. In HSE06, r²SCAN, TASK and LAK it has a moment. In HSE06, r²SCAN, TASK and LAK a band edge isn't well defined."}, {"member": "Mo", "note": "Here the host is distorted throughout the cell, which changes its bands too. Another site or form lies close, and the other methods might prefer it. In HSE06, r²SCAN, TASK and LAK it has a moment. In HSE06, r²SCAN, TASK and LAK a band edge isn't well defined."}, {"member": "In", "note": "In HSE06, r²SCAN, TASK and LAK its effect on the Fermi level is uncertain. In TASK it mixes so much with the band that its mass is rough.", "HSE06": -0.546, "r²SCAN": -0.296, "TASK": -0.482, "LAK": -0.277}, {"member": "Sn", "note": "Here the host is distorted throughout the cell, which changes its bands too. In HSE06, r²SCAN, TASK and LAK a band edge isn't well defined."}, {"member": "Sb", "note": "Here the host is distorted throughout the cell, which changes its bands too. Another site or form lies close, and the other methods might prefer it. In HSE06, r²SCAN, TASK and LAK it has a moment. In HSE06, r²SCAN, TASK and LAK a band edge isn't well defined."}, {"member": "Ce", "note": "In HSE06, r²SCAN, TASK and LAK it has a moment. In r²SCAN its own states pin the Fermi level, so its carriers are a rough estimate, which is very sensitive to its bonds and the k-mesh. In TASK its carriers are neither clearly free nor clearly bound. In TASK a band edge isn't well defined. In LAK it mixes so much with the band that its mass is rough.", "HSE06": -0.034, "r²SCAN": 0.218, "LAK": 0.246}, {"member": "Hf", "note": "Here the host is distorted throughout the cell, which changes its bands too. In HSE06, r²SCAN, TASK and LAK a band edge isn't well defined."}, {"member": "W", "note": "Here the host is distorted throughout the cell, which changes its bands too. Another site or form lies close, and the other methods might prefer it. In HSE06, r²SCAN, TASK and LAK it has a moment. In HSE06, r²SCAN, TASK and LAK a band edge isn't well defined."}], "agreement": {"margin": 0.01, "all methods": {"on_each_member's_sign": {"agree": 2, "disagree": 2}, "on_each_pair's_order": {"agree": 6, "disagree": 0}}, "r²SCAN against HSE06": {"on_each_member's_sign": {"agree": 2, "disagree": 1, "too_close_to_tell": 1}, "on_each_pair's_order": {"agree": 6, "disagree": 0}, "mean_difference": 0.243, "mean_absolute_difference_as_percent_of_the_mean_size": 84.5, "mean_absolute_difference_in_changes_between_members_as_percent_of_their_mean_size": 4.5}, "LAK against HSE06": {"on_each_member's_sign": {"agree": 2, "disagree": 2}, "on_each_pair's_order": {"agree": 6, "disagree": 0}, "mean_difference": 0.264, "mean_absolute_difference_as_percent_of_the_mean_size": 91.9, "mean_absolute_difference_in_changes_between_members_as_percent_of_their_mean_size": 6.2}, "TASK against HSE06": {"on_each_member's_sign": {"agree": 3, "disagree": 0}, "on_each_pair's_order": {"agree": 3, "disagree": 0}, "mean_difference": 0.103, "mean_absolute_difference_as_percent_of_the_mean_size": 27.8, "mean_absolute_difference_in_changes_between_members_as_percent_of_their_mean_size": 22.1}}}, {"quantity": "the change in the gap once the lattice is free, in eV", "methods_and_checks": ["Plane-wave PAW calculations in VASP 6.6.1 (our patched build) of ordered supercells with the undoped lattice, on r²SCAN's structures (with rVV10 in a layered host), with no spin–orbit coupling. Our own script unfolds their bands onto the host's. None of these functionals has the carriers' dynamical screening, which narrows a real doped crystal's gap, and only the hybrid has part of their exchange. The gap's narrowing by carriers missed our check: for Si in β-Ga₂O₃ and Zn in GaAs, HSE06 gave only about 12% of that inferred from measurements, and the meta-GGAs about 5%. For 11 isovalent dopants in tetrahedral hosts and In₂O₃, HSE06's change of gap, with the lattice free, always had the measured sign, and a median error of 0.02 eV, or 18% (15 to 34% in the meta-GGAs). It missed our check on the differences between one host's dopants. The array's shape matters. For 147 dopants in two shapes of cell, scaled to one concentration, r²SCAN's change of gap differed by a median of 0.012 eV (28% of it), and for one in ten by over 0.04 eV, or more than its own size. The edges are the host's own, at Γ and at Γ, and each is the mean of any states that the dopant splits, at one k-point of the cell. Its own states, a split-off one or another valley may lie further into the gap. To that is added the undoped host's change of gap, in r²SCAN, under the strain that would free the doped cell."], "members": [{"member": "Al", "HSE06": -0.241, "r²SCAN": -0.01, "TASK": -0.109, "LAK": 0.01}, {"member": "Si", "note": "Here the host is distorted throughout the cell, which changes its bands too. In HSE06, r²SCAN, TASK and LAK a band edge isn't well defined."}, {"member": "Ga", "HSE06": -0.367, "r²SCAN": -0.131, "TASK": -0.254, "LAK": -0.112}, {"member": "Ge", "note": "Here the host is distorted throughout the cell, which changes its bands too. Another site or form lies close, and the other methods might prefer it. In HSE06, r²SCAN, TASK and LAK a band edge isn't well defined."}, {"member": "Zr", "note": "Here the host is distorted throughout the cell, which changes its bands too. In HSE06, r²SCAN, TASK and LAK a band edge isn't well defined."}, {"member": "Nb", "note": "Here the host is distorted throughout the cell, which changes its bands too. Another site or form lies close, and the other methods might prefer it. In HSE06, r²SCAN, TASK and LAK it has a moment. In HSE06, r²SCAN, TASK and LAK a band edge isn't well defined."}, {"member": "Mo", "note": "Here the host is distorted throughout the cell, which changes its bands too. Another site or form lies close, and the other methods might prefer it. In HSE06, r²SCAN, TASK and LAK it has a moment. In HSE06, r²SCAN, TASK and LAK a band edge isn't well defined."}, {"member": "In", "note": "In HSE06, r²SCAN, TASK and LAK its effect on the Fermi level is uncertain. In TASK it mixes so much with the band that its mass is rough.", "HSE06": -0.639, "r²SCAN": -0.389, "TASK": -0.575, "LAK": -0.37}, {"member": "Sn", "note": "Here the host is distorted throughout the cell, which changes its bands too. In HSE06, r²SCAN, TASK and LAK a band edge isn't well defined."}, {"member": "Sb", "note": "Here the host is distorted throughout the cell, which changes its bands too. Another site or form lies close, and the other methods might prefer it. In HSE06, r²SCAN, TASK and LAK it has a moment. In HSE06, r²SCAN, TASK and LAK a band edge isn't well defined."}, {"member": "Ce", "note": "In HSE06, r²SCAN, TASK and LAK it has a moment. In r²SCAN its own states pin the Fermi level, so its carriers are a rough estimate, which is very sensitive to its bonds and the k-mesh. In TASK its carriers are neither clearly free nor clearly bound. In TASK a band edge isn't well defined. In LAK it mixes so much with the band that its mass is rough.", "HSE06": -0.184, "r²SCAN": 0.068, "LAK": 0.096}, {"member": "Hf", "note": "Here the host is distorted throughout the cell, which changes its bands too. In HSE06, r²SCAN, TASK and LAK a band edge isn't well defined."}, {"member": "W", "note": "Here the host is distorted throughout the cell, which changes its bands too. Another site or form lies close, and the other methods might prefer it. In HSE06, r²SCAN, TASK and LAK it has a moment. In HSE06, r²SCAN, TASK and LAK a band edge isn't well defined."}], "agreement": {"margin": 0.01, "all methods": {"on_each_member's_sign": {"agree": 2, "disagree": 1, "too_close_to_tell": 1}, "on_each_pair's_order": {"agree": 6, "disagree": 0}}, "r²SCAN against HSE06": {"on_each_member's_sign": {"agree": 2, "disagree": 1, "too_close_to_tell": 1}, "on_each_pair's_order": {"agree": 6, "disagree": 0}, "mean_difference": 0.242, "mean_absolute_difference_as_percent_of_the_mean_size": 67.7, "mean_absolute_difference_in_changes_between_members_as_percent_of_their_mean_size": 5.2}, "LAK against HSE06": {"on_each_member's_sign": {"agree": 2, "disagree": 1, "too_close_to_tell": 1}, "on_each_pair's_order": {"agree": 6, "disagree": 0}, "mean_difference": 0.264, "mean_absolute_difference_as_percent_of_the_mean_size": 73.7, "mean_absolute_difference_in_changes_between_members_as_percent_of_their_mean_size": 6.8}, "TASK against HSE06": {"on_each_member's_sign": {"agree": 3, "disagree": 0}, "on_each_pair's_order": {"agree": 3, "disagree": 0}, "mean_difference": 0.103, "mean_absolute_difference_as_percent_of_the_mean_size": 24.8, "mean_absolute_difference_in_changes_between_members_as_percent_of_their_mean_size": 17.1}}}, {"quantity": "the Fermi level's depth into the conduction band, in eV", "methods_and_checks": ["Plane-wave PAW calculations in VASP 6.6.1 (our patched build) of ordered supercells with the undoped lattice, on r²SCAN's structures (with rVV10 in a layered host), with no spin–orbit coupling. Our own script unfolds their bands onto the host's. The rise of the absorption edge, or of the Fermi level over the valence edge, missed our check: for 10 donors in oxides and GaN, HSE06's was always above the measured one, by a median of 0.24 eV, or 82%, and the meta-GGAs' by 0.23 to 0.29 eV. It had the right order in 39 of the 41 pairs of one lab's samples that differ by over 0.05 eV. Between two shapes of cell, for 120 donors and acceptors in r²SCAN, the dopant's effect on the Fermi level differed by a median of 0.006 eV (2% of its depth), and for one in ten by over 0.04 eV (9%). Its effect on the mass differed by under 4% of the mass for nine in ten."], "members": [{"member": "Al", "HSE06": 1.662, "r²SCAN": 1.543, "TASK": 1.474, "LAK": 1.531}, {"member": "Ga", "HSE06": 1.672, "r²SCAN": 1.555, "TASK": 1.48, "LAK": 1.542}, {"member": "In", "note": "In HSE06, r²SCAN, TASK and LAK its effect on the Fermi level is uncertain. In TASK it mixes so much with the band that its mass is rough.", "HSE06": 1.502, "r²SCAN": 1.408, "TASK": 1.246, "LAK": 1.398}, {"member": "Ce", "note": "In HSE06, r²SCAN, TASK and LAK it has a moment. In r²SCAN its own states pin the Fermi level, so its carriers are a rough estimate, which is very sensitive to its bonds and the k-mesh. In TASK its carriers are neither clearly free nor clearly bound. In TASK a band edge isn't well defined. In LAK it mixes so much with the band that its mass is rough.", "HSE06": 1.541, "r²SCAN": 1.352, "LAK": 1.339}], "agreement": {"margin": 0.03, "all methods": {"on_each_member's_sign": {"agree": 4, "disagree": 0}, "on_each_pair's_order": {"agree": 4, "disagree": 1, "too_close_to_tell": 1}}, "r²SCAN against HSE06": {"on_each_member's_sign": {"agree": 4, "disagree": 0}, "on_each_pair's_order": {"agree": 4, "disagree": 1, "too_close_to_tell": 1}, "mean_difference": -0.13, "mean_absolute_difference_as_percent_of_the_mean_size": 8.1, "mean_absolute_difference_in_changes_between_members_as_percent_of_their_mean_size": 45.5}, "LAK against HSE06": {"on_each_member's_sign": {"agree": 4, "disagree": 0}, "on_each_pair's_order": {"agree": 4, "disagree": 1, "too_close_to_tell": 1}, "mean_difference": -0.142, "mean_absolute_difference_as_percent_of_the_mean_size": 8.9, "mean_absolute_difference_in_changes_between_members_as_percent_of_their_mean_size": 46.8}, "TASK against HSE06": {"on_each_member's_sign": {"agree": 3, "disagree": 0}, "on_each_pair's_order": {"agree": 2, "disagree": 0, "too_close_to_tell": 1}, "mean_difference": -0.212, "mean_absolute_difference_as_percent_of_the_mean_size": 13.2, "mean_absolute_difference_in_changes_between_members_as_percent_of_their_mean_size": 40.0}}}, {"quantity": "the electrons' optical mass, in free electron masses", "methods_and_checks": ["Plane-wave PAW calculations in VASP 6.6.1 (our patched build) of ordered supercells with the undoped lattice, on r²SCAN's structures (with rVV10 in a layered host), with no spin–orbit coupling. Our own script unfolds their bands onto the host's. The masses missed our check against measured plasma energies: for 10 pairs of host and dopant, HSE06's median error was 32%, and the meta-GGAs' 19 to 34%. In HSE06, Mo in In₂O₃ got no mass, and counts as a miss. P in Ge was within 1%, Sn in In₂O₃ about 10% too light, C in GaAs 45% too heavy, and Nb in SrTiO₃ 65% too light. Two labs' masses for Al in ZnO themselves differ by a factor of 1.8. Between two shapes of cell, for 120 donors and acceptors in r²SCAN, the dopant's effect on the Fermi level differed by a median of 0.006 eV (2% of its depth), and for one in ten by over 0.04 eV (9%). Its effect on the mass differed by under 4% of the mass for nine in ten."], "members": [{"member": "Al", "HSE06": 0.554, "r²SCAN": 0.607, "TASK": 0.603, "LAK": 0.603}, {"member": "Ga", "HSE06": 0.55, "r²SCAN": 0.603, "TASK": 0.599, "LAK": 0.598}, {"member": "In", "note": "In HSE06, r²SCAN, TASK and LAK its effect on the Fermi level is uncertain. In TASK it mixes so much with the band that its mass is rough.", "HSE06": 0.562, "r²SCAN": 0.623, "TASK": 0.629, "LAK": 0.618}, {"member": "Ce", "note": "In HSE06, r²SCAN, TASK and LAK it has a moment. In r²SCAN its own states pin the Fermi level, so its carriers are a rough estimate, which is very sensitive to its bonds and the k-mesh. In TASK its carriers are neither clearly free nor clearly bound. In TASK a band edge isn't well defined. In LAK it mixes so much with the band that its mass is rough.", "HSE06": 0.581, "LAK": 0.735}], "agreement": {"margin": 0.05, "all methods": {"on_each_member's_sign": {"agree": 4, "disagree": 0}, "on_each_pair's_order": {"agree": 0, "disagree": 0, "too_close_to_tell": 6}}, "LAK against HSE06": {"on_each_member's_sign": {"agree": 4, "disagree": 0}, "on_each_pair's_order": {"agree": 0, "disagree": 0, "too_close_to_tell": 6}, "mean_difference": 0.0767, "mean_absolute_difference_as_percent_of_the_mean_size": 13.7, "mean_absolute_difference_in_changes_between_members_as_percent_of_their_mean_size": null}, "r²SCAN against HSE06": {"on_each_member's_sign": {"agree": 3, "disagree": 0}, "on_each_pair's_order": {"agree": 0, "disagree": 0, "too_close_to_tell": 3}, "mean_difference": 0.0557, "mean_absolute_difference_as_percent_of_the_mean_size": 10.0, "mean_absolute_difference_in_changes_between_members_as_percent_of_their_mean_size": null}, "TASK against HSE06": {"on_each_member's_sign": {"agree": 3, "disagree": 0}, "on_each_pair's_order": {"agree": 0, "disagree": 0, "too_close_to_tell": 3}, "mean_difference": 0.055, "mean_absolute_difference_as_percent_of_the_mean_size": 9.9, "mean_absolute_difference_in_changes_between_members_as_percent_of_their_mean_size": null}}}, {"quantity": "the electrons' optical mass over that of the undoped host's rigid bands with as many, less one, in %", "methods_and_checks": ["Plane-wave PAW calculations in VASP 6.6.1 (our patched build) of ordered supercells with the undoped lattice, on r²SCAN's structures (with rVV10 in a layered host), with no spin–orbit coupling. Our own script unfolds their bands onto the host's. Between two shapes of cell, for 120 donors and acceptors in r²SCAN, the dopant's effect on the Fermi level differed by a median of 0.006 eV (2% of its depth), and for one in ten by over 0.04 eV (9%). Its effect on the mass differed by under 4% of the mass for nine in ten."], "members": [{"member": "Al", "HSE06": -4.0, "r²SCAN": 1.0, "TASK": 1.0, "LAK": 1.0}, {"member": "Ga", "HSE06": -4.0, "r²SCAN": 0.0, "TASK": 0.0, "LAK": 0.0}, {"member": "In", "note": "In HSE06, r²SCAN, TASK and LAK its effect on the Fermi level is uncertain. In TASK it mixes so much with the band that its mass is rough.", "HSE06": -2.0, "r²SCAN": 4.0, "TASK": 5.0, "LAK": 4.0}, {"member": "Ce", "note": "In HSE06, r²SCAN, TASK and LAK it has a moment. In r²SCAN its own states pin the Fermi level, so its carriers are a rough estimate, which is very sensitive to its bonds and the k-mesh. In TASK its carriers are neither clearly free nor clearly bound. In TASK a band edge isn't well defined. In LAK it mixes so much with the band that its mass is rough.", "HSE06": 1.0, "LAK": 23.0}], "agreement": {"margin": 8.0, "all methods": {"on_each_member's_sign": {"agree": 0, "disagree": 0, "too_close_to_tell": 4}, "on_each_pair's_order": {"agree": 0, "disagree": 0, "too_close_to_tell": 6}}, "LAK against HSE06": {"on_each_member's_sign": {"agree": 0, "disagree": 0, "too_close_to_tell": 4}, "on_each_pair's_order": {"agree": 0, "disagree": 0, "too_close_to_tell": 6}, "mean_difference": 9.25, "mean_absolute_difference_as_percent_of_the_mean_size": null, "mean_absolute_difference_in_changes_between_members_as_percent_of_their_mean_size": null}, "r²SCAN against HSE06": {"on_each_member's_sign": {"agree": 0, "disagree": 0, "too_close_to_tell": 3}, "on_each_pair's_order": {"agree": 0, "disagree": 0, "too_close_to_tell": 3}, "mean_difference": 5.0, "mean_absolute_difference_as_percent_of_the_mean_size": null, "mean_absolute_difference_in_changes_between_members_as_percent_of_their_mean_size": null}, "TASK against HSE06": {"on_each_member's_sign": {"agree": 0, "disagree": 0, "too_close_to_tell": 3}, "on_each_pair's_order": {"agree": 0, "disagree": 0, "too_close_to_tell": 3}, "mean_difference": 5.33, "mean_absolute_difference_as_percent_of_the_mean_size": null, "mean_absolute_difference_in_changes_between_members_as_percent_of_their_mean_size": null}}}, {"quantity": "the rise of the vertical absorption edge with electrons, at the undoped lattice, in eV", "methods_and_checks": ["Plane-wave PAW calculations in VASP 6.6.1 (our patched build) of ordered supercells with the undoped lattice, on r²SCAN's structures (with rVV10 in a layered host), with no spin–orbit coupling. Our own script unfolds their bands onto the host's. None of these functionals has the carriers' dynamical screening, which narrows a real doped crystal's gap, and only the hybrid has part of their exchange. The rise of the absorption edge, or of the Fermi level over the valence edge, missed our check: for 10 donors in oxides and GaN, HSE06's was always above the measured one, by a median of 0.24 eV, or 82%, and the meta-GGAs' by 0.23 to 0.29 eV. It had the right order in 39 of the 41 pairs of one lab's samples that differ by over 0.05 eV."], "members": [{"member": "Al", "HSE06": 1.449, "r²SCAN": 1.557, "TASK": 1.387, "LAK": 1.561}, {"member": "Ga", "HSE06": 1.358, "r²SCAN": 1.473, "TASK": 1.274, "LAK": 1.476}, {"member": "In", "note": "In HSE06, r²SCAN, TASK and LAK its effect on the Fermi level is uncertain. In TASK it mixes so much with the band that its mass is rough.", "HSE06": 0.976, "r²SCAN": 1.128, "TASK": 0.779, "LAK": 1.134}, {"member": "Ce", "note": "In HSE06, r²SCAN, TASK and LAK it has a moment. In r²SCAN its own states pin the Fermi level, so its carriers are a rough estimate, which is very sensitive to its bonds and the k-mesh. In TASK its carriers are neither clearly free nor clearly bound. In TASK a band edge isn't well defined. In LAK it mixes so much with the band that its mass is rough.", "HSE06": 1.527, "r²SCAN": 1.583, "LAK": 1.596}], "agreement": {"margin": 0.03, "all methods": {"on_each_member's_sign": {"agree": 4, "disagree": 0}, "on_each_pair's_order": {"agree": 5, "disagree": 0, "too_close_to_tell": 1}}, "r²SCAN against HSE06": {"on_each_member's_sign": {"agree": 4, "disagree": 0}, "on_each_pair's_order": {"agree": 5, "disagree": 0, "too_close_to_tell": 1}, "mean_difference": 0.108, "mean_absolute_difference_as_percent_of_the_mean_size": 8.1, "mean_absolute_difference_in_changes_between_members_as_percent_of_their_mean_size": 16.9}, "LAK against HSE06": {"on_each_member's_sign": {"agree": 4, "disagree": 0}, "on_each_pair's_order": {"agree": 6, "disagree": 0}, "mean_difference": 0.114, "mean_absolute_difference_as_percent_of_the_mean_size": 8.6, "mean_absolute_difference_in_changes_between_members_as_percent_of_their_mean_size": 15.7}, "TASK against HSE06": {"on_each_member's_sign": {"agree": 3, "disagree": 0}, "on_each_pair's_order": {"agree": 3, "disagree": 0}, "mean_difference": -0.114, "mean_absolute_difference_as_percent_of_the_mean_size": 9.1, "mean_absolute_difference_in_changes_between_members_as_percent_of_their_mean_size": 28.5}}}, {"quantity": "the lattice's mean linear strain over the dopants' density, in Å³", "methods_and_checks": [{"for": ["Al", "Si", "Ga", "Ge", "Zr", "Nb", "Mo", "In", "Sn", "Sb", "Hf", "W"], "about": "r²SCAN in VASP 6.6.1 (our patched build): the stress of an ordered supercell, relaxed at the undoped lattice, over the host's stiffness. Against measured lattices, for 17 dopants in Si, Ge, diamond, GaAs, GaSb and two oxides, the median error in the strain over the dopants' density was 0.25 Å³, or 9%, with every sign right, which passed our check. In those oxides, Nb's in SrTiO₃ was 1% too large, and Sn's in In₂O₃ 37% too small. It has no layered host."}, {"for": ["Ce"], "about": "r²SCAN in VASP 6.6.1 (our patched build): the stress of an ordered supercell, relaxed at the undoped lattice, over the host's stiffness. Against measured lattices, for 17 dopants in Si, Ge, diamond, GaAs, GaSb and two oxides, the median error in the strain over the dopants' density was 0.25 Å³, or 9%, with every sign right, which passed our check. In those oxides, Nb's in SrTiO₃ was 1% too large, and Sn's in In₂O₃ 37% too small. It has no layered host. "}], "members": [{"member": "Al", "r²SCAN": 0.19}, {"member": "Si", "note": "Here the host is distorted throughout the cell, which changes its bands too. In HSE06, r²SCAN, TASK and LAK a band edge isn't well defined.", "r²SCAN": -0.56}, {"member": "Ga", "r²SCAN": 1.21}, {"member": "Ge", "note": "Here the host is distorted throughout the cell, which changes its bands too. Another site or form lies close, and the other methods might prefer it. In HSE06, r²SCAN, TASK and LAK a band edge isn't well defined.", "r²SCAN": 1.64}, {"member": "Zr", "note": "Here the host is distorted throughout the cell, which changes its bands too. In HSE06, r²SCAN, TASK and LAK a band edge isn't well defined.", "r²SCAN": 3.38}, {"member": "Nb", "note": "Here the host is distorted throughout the cell, which changes its bands too. Another site or form lies close, and the other methods might prefer it. In HSE06, r²SCAN, TASK and LAK it has a moment. In HSE06, r²SCAN, TASK and LAK a band edge isn't well defined.", "r²SCAN": 4.14}, {"member": "Mo", "note": "Here the host is distorted throughout the cell, which changes its bands too. Another site or form lies close, and the other methods might prefer it. In HSE06, r²SCAN, TASK and LAK it has a moment. In HSE06, r²SCAN, TASK and LAK a band edge isn't well defined.", "r²SCAN": 2.36}, {"member": "In", "note": "In HSE06, r²SCAN, TASK and LAK its effect on the Fermi level is uncertain. In TASK it mixes so much with the band that its mass is rough.", "r²SCAN": 3.55}, {"member": "Sn", "note": "Here the host is distorted throughout the cell, which changes its bands too. In HSE06, r²SCAN, TASK and LAK a band edge isn't well defined.", "r²SCAN": 3.38}, {"member": "Sb", "note": "Here the host is distorted throughout the cell, which changes its bands too. Another site or form lies close, and the other methods might prefer it. In HSE06, r²SCAN, TASK and LAK it has a moment. In HSE06, r²SCAN, TASK and LAK a band edge isn't well defined.", "r²SCAN": 3.67}, {"member": "Ce", "note": "In HSE06, r²SCAN, TASK and LAK it has a moment. In r²SCAN its own states pin the Fermi level, so its carriers are a rough estimate, which is very sensitive to its bonds and the k-mesh. In TASK its carriers are neither clearly free nor clearly bound. In TASK a band edge isn't well defined. In LAK it mixes so much with the band that its mass is rough.", "r²SCAN": 5.82}, {"member": "Hf", "note": "Here the host is distorted throughout the cell, which changes its bands too. In HSE06, r²SCAN, TASK and LAK a band edge isn't well defined.", "r²SCAN": 4.2}, {"member": "W", "note": "Here the host is distorted throughout the cell, which changes its bands too. Another site or form lies close, and the other methods might prefer it. In HSE06, r²SCAN, TASK and LAK it has a moment. In HSE06, r²SCAN, TASK and LAK a band edge isn't well defined.", "r²SCAN": 2.47}]}, {"quantity": "the scattering potential for electrons, in eV Å³", "methods_and_checks": ["Plane-wave PAW calculations in VASP 6.6.1 (our patched build) of ordered supercells with the undoped lattice, on r²SCAN's structures (with rVV10 in a layered host), with no spin–orbit coupling. Our own script unfolds their bands onto the host's. The array folds host states near the conduction edge onto each other, and the dopant's self-consistent potential mixes them. The scattering potential is the root-mean-square matrix element between those that first become nearly level, about 1.88 eV from the edge and 0.96 Å⁻¹ apart, times the cell's volume. Where a second band is nearly level at the same wavevector, the mean includes the element with it too, which may be zero by symmetry. In the Born approximation the rate of scattering between them goes as its square. It isn't a mobility, and says nothing of scattering between other states. It's left out where the dopant mixes them strongly with further levels. It hasn't been checked against measurements."], "members": [{"member": "Al", "HSE06": 19.0, "r²SCAN": 21.0, "TASK": 30.0, "LAK": 21.0}, {"member": "Ga", "HSE06": 26.0, "r²SCAN": 23.0, "TASK": 29.0, "LAK": 24.0}, {"member": "In", "note": "In HSE06, r²SCAN, TASK and LAK its effect on the Fermi level is uncertain. In TASK it mixes so much with the band that its mass is rough.", "HSE06": 140.0, "r²SCAN": 120.0, "LAK": 120.0}, {"member": "Ce", "note": "In HSE06, r²SCAN, TASK and LAK it has a moment. In r²SCAN its own states pin the Fermi level, so its carriers are a rough estimate, which is very sensitive to its bonds and the k-mesh. In TASK its carriers are neither clearly free nor clearly bound. In TASK a band edge isn't well defined. In LAK it mixes so much with the band that its mass is rough.", "HSE06": 17.0}], "agreement": {"margin": 10.0, "all methods": {"on_each_member's_sign": {"agree": 3, "disagree": 0}, "on_each_pair's_order": {"agree": 2, "disagree": 0, "too_close_to_tell": 1}}, "r²SCAN against HSE06": {"on_each_member's_sign": {"agree": 3, "disagree": 0}, "on_each_pair's_order": {"agree": 2, "disagree": 0, "too_close_to_tell": 1}, "mean_difference": -7.0, "mean_absolute_difference_as_percent_of_the_mean_size": 13.5, "mean_absolute_difference_in_changes_between_members_as_percent_of_their_mean_size": 18.2}, "LAK against HSE06": {"on_each_member's_sign": {"agree": 3, "disagree": 0}, "on_each_pair's_order": {"agree": 2, "disagree": 0, "too_close_to_tell": 1}, "mean_difference": -6.67, "mean_absolute_difference_as_percent_of_the_mean_size": 13.0, "mean_absolute_difference_in_changes_between_members_as_percent_of_their_mean_size": 18.2}, "TASK against HSE06": {"on_each_member's_sign": {"agree": 2, "disagree": 0}, "on_each_pair's_order": {"agree": 0, "disagree": 0, "too_close_to_tell": 1}, "mean_difference": 7.0, "mean_absolute_difference_as_percent_of_the_mean_size": 31.1, "mean_absolute_difference_in_changes_between_members_as_percent_of_their_mean_size": null}}}, {"quantity": "the gap between the cell's own filled and empty bands, at the undoped lattice, in eV", "methods_and_checks": ["Plane-wave PAW calculations in VASP 6.6.1 (our patched build) of ordered supercells with the undoped lattice, on r²SCAN's structures (with rVV10 in a layered host), with no spin–orbit coupling. Our own script unfolds their bands onto the host's. It's over the k-points that were run, and counts the dopant's own bands. It's negative where they overlap, and isn't given where the carriers are clearly free or a band is partly filled."], "members": [{"member": "Si", "note": "Here the host is distorted throughout the cell, which changes its bands too. In HSE06, r²SCAN, TASK and LAK a band edge isn't well defined.", "HSE06": 2.182, "r²SCAN": 1.598, "TASK": 2.355, "LAK": 1.675}, {"member": "Ge", "note": "Here the host is distorted throughout the cell, which changes its bands too. Another site or form lies close, and the other methods might prefer it. In HSE06, r²SCAN, TASK and LAK a band edge isn't well defined.", "HSE06": 2.821, "r²SCAN": 2.041, "TASK": 2.937, "LAK": 2.16}, {"member": "Zr", "note": "Here the host is distorted throughout the cell, which changes its bands too. In HSE06, r²SCAN, TASK and LAK a band edge isn't well defined.", "HSE06": 2.568, "r²SCAN": 1.914, "TASK": 2.765, "LAK": 2.029}, {"member": "Nb", "note": "Here the host is distorted throughout the cell, which changes its bands too. Another site or form lies close, and the other methods might prefer it. In HSE06, r²SCAN, TASK and LAK it has a moment. In HSE06, r²SCAN, TASK and LAK a band edge isn't well defined.", "HSE06": 1.76, "r²SCAN": 0.734, "TASK": 1.029, "LAK": 0.988}, {"member": "Mo", "note": "Here the host is distorted throughout the cell, which changes its bands too. Another site or form lies close, and the other methods might prefer it. In HSE06, r²SCAN, TASK and LAK it has a moment. In HSE06, r²SCAN, TASK and LAK a band edge isn't well defined.", "HSE06": 2.387, "r²SCAN": 1.432, "TASK": 1.526, "LAK": 1.547}, {"member": "In", "note": "In HSE06, r²SCAN, TASK and LAK its effect on the Fermi level is uncertain. In TASK it mixes so much with the band that its mass is rough."}, {"member": "Sn", "note": "Here the host is distorted throughout the cell, which changes its bands too. In HSE06, r²SCAN, TASK and LAK a band edge isn't well defined.", "HSE06": 2.875, "r²SCAN": 2.115, "TASK": 3.024, "LAK": 2.224}, {"member": "Sb", "note": "Here the host is distorted throughout the cell, which changes its bands too. Another site or form lies close, and the other methods might prefer it. In HSE06, r²SCAN, TASK and LAK it has a moment. In HSE06, r²SCAN, TASK and LAK a band edge isn't well defined.", "HSE06": 1.062, "r²SCAN": 0.446, "TASK": 0.957, "LAK": 0.678}, {"member": "Ce", "note": "In HSE06, r²SCAN, TASK and LAK it has a moment. In r²SCAN its own states pin the Fermi level, so its carriers are a rough estimate, which is very sensitive to its bonds and the k-mesh. In TASK its carriers are neither clearly free nor clearly bound. In TASK a band edge isn't well defined. In LAK it mixes so much with the band that its mass is rough."}, {"member": "Hf", "note": "Here the host is distorted throughout the cell, which changes its bands too. In HSE06, r²SCAN, TASK and LAK a band edge isn't well defined.", "HSE06": 2.024, "r²SCAN": 1.44, "TASK": 2.149, "LAK": 1.517}, {"member": "W", "note": "Here the host is distorted throughout the cell, which changes its bands too. Another site or form lies close, and the other methods might prefer it. In HSE06, r²SCAN, TASK and LAK it has a moment. In HSE06, r²SCAN, TASK and LAK a band edge isn't well defined.", "HSE06": 2.155, "r²SCAN": 1.106, "TASK": 1.646, "LAK": 1.448}], "agreement": {"margin": 0.01, "all methods": {"on_each_member's_sign": {"agree": 9, "disagree": 0}, "on_each_pair's_order": {"agree": 32, "disagree": 4}}, "r²SCAN against HSE06": {"on_each_member's_sign": {"agree": 9, "disagree": 0}, "on_each_pair's_order": {"agree": 33, "disagree": 2, "too_close_to_tell": 1}, "mean_difference": -0.779, "mean_absolute_difference_as_percent_of_the_mean_size": 35.3, "mean_absolute_difference_in_changes_between_members_as_percent_of_their_mean_size": 33.9}, "TASK against HSE06": {"on_each_member's_sign": {"agree": 9, "disagree": 0}, "on_each_pair's_order": {"agree": 32, "disagree": 4}, "mean_difference": -0.161, "mean_absolute_difference_as_percent_of_the_mean_size": 15.0, "mean_absolute_difference_in_changes_between_members_as_percent_of_their_mean_size": 72.2}, "LAK against HSE06": {"on_each_member's_sign": {"agree": 9, "disagree": 0}, "on_each_pair's_order": {"agree": 34, "disagree": 2}, "mean_difference": -0.619, "mean_absolute_difference_as_percent_of_the_mean_size": 28.1, "mean_absolute_difference_in_changes_between_members_as_percent_of_their_mean_size": 26.7}}}]}